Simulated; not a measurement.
{"formula": "K5SnSb3", "space_group": "P2_1/c", "property": "orbital make-up of the electronic states", "method": {"name": "r²SCAN+rVV10, with Löwdin's projections of the states", "program": "our DFT code", "known_error": "In our tests on 61 crystals, our DFT code and VASP agreed within 0.05 eV on a centre and 1 point on a share nine times in ten, but another choice of orbitals often changes a share by 10 to 60% of itself, and typically moves a centre by 0.1 eV, or by 0.3 for an early metal's d and 0.7 for a metal's p."}, "notes": ["Our DFT code projects the states on free atoms' orbitals, made orthogonal by Löwdin's method, and our own script averages over energy, so counts and shares are approximate.", "A shell's centre is the mean energy of the middle 80% of its filled states, over all its element's atoms, and its marks are the means around their 10% and 90% points. Its count includes its share of the bonds, so a formally empty shell has one too.", "Energies are from the valence-band top, and states are counted down to −17 eV. A shell may have gaps between its marks, so its centre is a mean and needn't be a level. Weight in a distant band can pull a mark far out, and the centre too.", "The shares of the highest filled and the lowest empty state are means over any states that are degenerate with them. Those within 0.3 eV can differ, since a flatter band nearby can outweigh that state.", "The rest of the states lies in shells that aren't named, such as most elements' outer s, or in no orbital, as between the atoms. Most metals' empty p shells aren't projected on, so their neighbours' counts and shares take in part of that weight.", "These states are calculated without spin–orbit coupling, which would split Sb 5p and Sn 5p.", "The remaining notes are on the crystal's structure and ground state.", "Without spin–orbit coupling, a narrow gap in r²SCAN+rVV10 of a compound of Sb, Te, Hg or Tl can be too wide as well as too narrow."], "structure": {"cell": {"a": 9.79, "b": 8.614, "c": 18.785, "beta": 121.28}, "sites": [["K", "4e", 0.0014, 0.1787, 0.4214], ["K", "4e", 0.06, 0.5014, 0.7581], ["K", "4e", 0.2895, 0.003, 0.0897], ["K", "4e", 0.3188, 0.1665, 0.741], ["K", "4e", 0.4088, 0.5158, 0.0767], ["Sn", "4e", 0.3372, 0.6439, 0.4126], ["Sb", "4e", 0.0727, 0.74, 0.9194], ["Sb", "4e", 0.3474, 0.7353, 0.2706], ["Sb", "4e", 0.3554, 0.1923, 0.9346]], "relaxed_in": "r²SCAN+rVV10", "starting_structure": "a measured one from the Crystallography Open Database"}, "values": {"filled_shells": {"K 3p": {"electrons_per_atom": 6.0, "centre_eV": -14.69, "lower_mark_eV": -14.8, "upper_mark_eV": -14.6}, "Sn 5s": {"electrons_per_atom": 1.4, "centre_eV": -7.45, "lower_mark_eV": -10.1, "upper_mark_eV": -5.3}, "Sn 5p": {"electrons_per_atom": 2.5, "centre_eV": null, "lower_mark_eV": null, "upper_mark_eV": -1.6}, "Sb 5s": {"electrons_per_atom": 1.7, "centre_eV": -8.08, "lower_mark_eV": -9.5, "upper_mark_eV": -5.2}, "Sb 5p": {"electrons_per_atom": 4.3, "centre_eV": -1.06, "lower_mark_eV": -3.3, "upper_mark_eV": -0.2}}, "shares_within_0.3_eV_of_the_valence_band_top_percent": {"Sb 5p": 94, "the rest": 5}, "shares_within_0.3_eV_of_the_conduction_band_bottom_percent": {"Sb 5p": 47, "Sn 5s": 21, "Sn 5p": 5, "Sb 5s": 2, "the rest": 25}, "shares_of_the_highest_filled_state_percent": {"Sb 5p": 96, "the rest": 3}, "shares_of_the_lowest_empty_state_percent": {"Sb 5p": 45, "Sn 5s": 23, "Sn 5p": 4, "Sb 5s": 1, "the rest": 26}}, "ground_state": {"method": "r²SCAN+rVV10", "program": "our DFT code", "energy_above_hull_meV_per_atom": 0, "magnetic_order": "none"}, "notes_on_the_results": {"notes": ["Part of Sn 5p lies far down, among the s bands, which pull its lower mark down to −8.4 eV, and can pull its centre too, which comes out at −3.30 eV, so neither is given as a value.", "The highest energy at which K 3p holds most of the states is −14.50 eV, and the next band begins 4.40 eV above that."]}, "run_times": {"this_property": ["Our DFT code, r²SCAN+rVV10 single point with density of states (36 atoms, 36 k-points, 168-point k-mesh for the density of states): 6.1 min on 16 vCPUs (AMD EPYC)."]}}